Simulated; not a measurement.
{"property": "migration barrier of a dopant or an impurity", "host": "HfO2", "host_structure": "monoclinic", "guest": "Ni", "defect": "interstitial Ni", "charge": 2, "unpaired_electrons": 0, "choice_of_charge": "A rough first look in r²SCAN tried the charges +2, +1 and 0. This one was taken as the lowest of those over part of the gap. It needn't be the stable one at a given Fermi level.", "definition": "The highest point of the lowest path that was found on which the guest can travel without end in at least one direction, counted from the defect's lowest form (a form is a relaxed local minimum), at a fixed charge and spin. As for diffusion in equilibrium, the path needn't pass through that form, though a guest that starts there has to get out of it first. The guest may take a host atom's site while that atom stays beside it (within 3.3 Å for the lowest form, unless the path has a lower one, and about 4.7 Å on the way, or 0.3 Å more in the larger cell). It leaves out the energy to form the defect, and any trapping at others.", "method": "Plane-wave PAW DFT in our DFT code, on the host's r²SCAN lattice, with the supercell fixed and all atoms free. Forms were relaxed from many starts and joined by climbing-image elastic bands, in r²SCAN at 420 eV, in 96 sites with one mean-value k-point. The search then went on from its low forms and hops in 240 sites with the Γ point. In all it took 321 relaxations and 218 bands in r²SCAN. r²SCAN's barrier is from single points on the deciding structures, at 520 eV with one mean-value k-point. HSE06's adds to each of those the change from r²SCAN to HSE06 in the 96-site cell, where both relaxed the forms and the bands. HSE06 had no search of its own. The barrier has no spin polarisation. Single points at 420 eV, with the searches' k-points, then tested the lowest form and the highest saddle against r²SCAN's triplet and, if that lay under 2.5 eV above, against a start with opposite spins. Warnings about magnetism can come from those. A charged cell has a uniform background, and no correction, which would nearly cancel in a barrier. There is no zero-point, thermal, spin–orbit or added dispersion term.", "known_errors": "Against measured barriers of interstitials, r²SCAN missed 13 in covalent semiconductors, mostly silicon, by 0.11 eV on average (at worst 0.75 too low); 5 of H, Li and He in TiO₂, SnO₂ and In₂O₃ by 0.42 eV on average (at worst 1.15 too low); and 10 loosely measured ones, most in nitrides, by 0.43 eV on average (at worst 1.15 too low). HSE06 did about as well. None was of a halogen or in HfO₂, ZrO₂ or Al₂O₃, and a measured barrier can include trapping or be along a harder direction. The search can miss a lower form or path. A second one, with other random starts and twice the effort, moved 3 of 97 barriers by over 0.1 eV. VASP, on the same structures, came within 0.02 eV of 18 r²SCAN barriers of closed-shell defects in hosts with a gap, on average, and 0.11 at worst.", "doubts": ["Some of these results are doubtful; see the notes after them."], "migration_barrier_eV": {"r2SCAN": 3.84, "HSE06": 3.87}, "r2SCAN_barrier_is_for_travel": "within the (1 0 0) plane", "directions": {"about": "These are r²SCAN's as relaxed, and those by extent count from form A. Directions and planes are in the conventional cell, and stand for their equivalents, which together may span more dimensions than one path does. All but the lowest had a lighter search, and so are upper bounds.", "r2SCAN_barriers_by_extent_of_travel_eV": {"within the (1 0 0) plane": 3.84, "in all three dimensions": 4.18}}, "path": {"about": "Structures and energies here are r²SCAN's as relaxed, before the final single points, and energies count from form A. A letter stands for all of a form's copies by symmetry, and a hop may be taken either way. Up to five of the lowest forms are listed, with those on the path. Other atoms than those named may lie well off their sites.", "forms": {"A": {"r2SCAN_energy_eV": 0.0, "is": "Ni between the sites. Nearest to the guest are 4 O at 1.85 Å."}, "B": {"r2SCAN_energy_eV": 1.38, "is": "Ni between the sites. Nearest to the guest are 4 O at 1.83 to 1.98 Å."}, "C": {"r2SCAN_energy_eV": 1.65, "is": "Ni between the sites. Nearest to the guest are 5 O at 1.80 to 2.17 Å."}, "D": {"r2SCAN_energy_eV": 2.2, "is": "Ni between the sites. Nearest to the guest are 4 O at 1.86 to 1.92 Å and 1 O at 2.12 Å."}, "E": {"r2SCAN_energy_eV": 2.3, "is": "Ni between the sites. Nearest to the guest are 4 O at 1.83 to 1.87 Å."}, "F": {"r2SCAN_energy_eV": 2.38, "is": "Ni between the sites, with a displaced Hf atom 2.6 Å from it. Nearest to the guest are 4 O at 1.77 to 2.01 Å."}, "G": {"r2SCAN_energy_eV": 2.44, "is": "Ni between the sites. Nearest to the guest are 4 O at 1.78 to 1.91 Å."}, "H": {"r2SCAN_energy_eV": 2.54, "is": "Ni between the sites, with a displaced Hf atom 2.5 Å from it. Nearest to the guest are 4 O at 1.81 to 1.95 Å."}, "I": {"r2SCAN_energy_eV": 3.65, "is": "Ni between the sites, with a displaced Hf atom 2.5 Å from it. Nearest to the guest are 4 O at 1.78 to 1.98 Å."}}, "hops": [{"hop": 1, "between": ["A", "C"], "largest_moves": "Ni by 1.2 Å", "r2SCAN_energies_along_it_eV": [0.0, 0.34, 1.35, 1.77, 1.65]}, {"hop": 2, "between": ["C", "H"], "largest_moves": "Hf by 1.7 Å and Ni by 1.5 Å", "r2SCAN_energies_along_it_eV": [1.65, 3.03, 3.73, 3.56, 3.54, 2.89, 2.54]}, {"hop": 3, "between": ["I", "H"], "largest_moves": "Ni by 0.9 Å and O by 0.8 Å", "r2SCAN_energies_along_it_eV": [3.65, 3.84, 3.37, 2.7, 2.54], "is_the_highest": true, "its_moments_or_occupations_change_on_the_way": true}, {"hop": 4, "between": ["F", "I"], "largest_moves": "Ni by 1.1 Å and O by 1.0 Å", "r2SCAN_energies_along_it_eV": [2.38, 2.64, 3.38, 3.75, 3.65]}, {"hop": 5, "between": ["G", "F"], "largest_moves": "Hf by 1.1 Å and Ni by 0.9 Å", "r2SCAN_energies_along_it_eV": [2.44, 2.61, 2.99, 2.61, 2.42, 2.38]}, {"hop": 6, "between": ["B", "G"], "largest_moves": "Ni by 1.0 Å", "r2SCAN_energies_along_it_eV": [1.38, 1.65, 2.25, 2.65, 2.44]}, {"hop": 7, "between": ["A", "B"], "largest_moves": "Ni by 1.3 Å", "r2SCAN_energies_along_it_eV": [0.0, 0.68, 1.74, 1.55, 1.38]}], "a_sequence_of_hops_that_repeats": [1, 2, 3, 4, 5, 6, 7], "at_the_highest_saddle": "Nearest to the guest are 3 O at 1.74 to 1.81 Å.", "in_HSE06": "Its value is from another path than this one, which comes close in r²SCAN."}, "other_spins_with_energies_over_this_lowest_form": [{"unpaired_electrons": 2, "lowest_form_eV": {"r2SCAN": 0.6, "HSE06": 0.42}, "top_of_its_path_eV": {"r2SCAN": 3.27, "HSE06": 3.1}}], "r2SCAN_as_relaxed_by_sites_in_the_supercell_eV": {"96": 3.89, "240": 3.84, "96, for the larger cell's form and saddle": 3.89}, "structures": {"about": "The cells are the host's r²SCAN ones. The atoms are those within 4.5 Å of the guest, in Å from it, as r²SCAN relaxed them. The saddle needn't lie beside the lowest form.", "space_group": "P2_1/c (14)", "conventional_cell_ang": [[5.114, 0.0, 0.0], [0.0, 5.182, 0.0], [-0.871, 0.0, 5.223]], "supercell_ang": [[-3.373, 10.363, -10.446], [3.373, 10.363, 10.446], [14.471, 0.0, 5.223]], "lowest_form": ["Ni 0.00 0.00 0.00", "O -0.46 -1.61 0.78", "O 0.46 1.61 -0.78", "O 0.01 0.80 1.67", "O -0.01 -0.80 -1.67", "Hf 1.91 0.21 -1.64", "Hf -1.91 -0.21 1.64", "O 2.37 -1.26 -0.15", "O -2.37 1.26 0.15", "Hf -1.29 -2.43 -1.09", "Hf 1.29 2.44 1.09", "O -2.83 -1.26 -0.06", "O 2.83 1.26 0.06", "Hf 1.28 -2.83 1.08", "Hf -1.28 2.83 -1.08", "O -1.87 1.33 -2.47", "O 1.87 -1.33 2.47", "O 0.48 -3.43 -0.81", "O -0.48 3.43 0.81", "O 0.97 0.87 -3.41", "O -0.97 -0.87 3.41", "Hf -0.79 -0.17 -3.69", "Hf 0.79 0.17 3.69", "O -2.31 -1.34 -2.69", "O 2.31 1.34 2.69", "Hf -3.47 0.22 -1.51", "Hf 3.47 -0.22 1.51", "O 2.79 -1.32 -2.76", "O -2.79 1.32 2.76", "O 3.33 1.38 -2.55", "O -3.33 -1.38 2.56"], "highest_saddle": ["Ni 0.00 0.00 0.00", "O -0.30 -0.50 -1.64", "O 1.76 0.13 -0.37", "O -0.93 0.55 1.46", "Hf -0.52 -1.39 2.07", "O -1.50 -2.02 0.45", "Hf 0.81 1.24 -2.11", "O 1.25 -0.09 2.48", "O 1.37 2.63 -0.53", "Hf -2.18 -1.50 -1.54", "Hf 2.49 1.55 1.14", "O 1.48 -2.73 -0.55", "O -3.20 0.09 -0.29", "O -1.00 2.19 -2.21", "Hf -2.70 1.62 1.15", "O -1.44 3.05 0.44", "O 0.91 2.64 2.13", "Hf 2.87 -1.50 -1.47", "O 0.98 -2.66 2.20", "Hf -0.12 1.29 3.42", "O 2.33 0.00 -2.96", "O -1.05 -3.06 -2.13", "O 0.05 0.60 -3.98", "O -2.80 -0.01 -2.91", "O -1.25 -0.49 3.84", "Hf 0.29 4.15 0.69", "O -1.91 2.19 3.08", "O 3.68 -2.12 0.42", "O -3.67 -0.01 2.33", "O 1.79 -2.51 -3.13", "O 4.16 0.43 1.45", "O -1.73 -2.85 2.94"]}, "notes_on_the_results": {"doubts": ["At the highest saddle the closed shell isn't the lowest electronic state. With opposite spins free to part, and no net moment, a single point is lower in r²SCAN by 0.17 eV; in HSE06, on r²SCAN's structure in the smaller cell, by 0.22 eV. At HSE06's own highest saddle no such fall was found. In r²SCAN a state with two unpaired electrons is 0.19 eV lower than the closed shell. The barrier as calculated is the closed shell's, and so may be too high, though another hop, which wasn't tested, could limit its fall.", "If the spin changes on the way, to 2 unpaired electrons, the barrier in r²SCAN could be as low as 3.27 eV. The crossing between the spins wasn't calculated.", "If the spin changes on the way, to 2 unpaired electrons, the barrier in HSE06 could be as low as 3.10 eV. The crossing between the spins wasn't calculated."]}, "warnings_in_any_run_including_those_set_aside": {"cutoff_below_recommended": "The cutoff of 420 eV is below the recommended 500 eV.", "changed_orbitals": "An atom's p, d or f electrons moved to other orbitals or atoms between two SCF runs.", "neb_electronic_states": "The barrier may be based on energies from two different electronic states.", "neb_end_point": "The first end point is at least 0.022 eV higher than another geometry on the same side of the energy maximum, so the barrier from this end point is underestimated.", "lost_moment": "An atom or the cell lost its initial magnetic moment.", "changed_spin": "The magnetic moment of an atom or the cell changed by 0.6 Bohr magnetons between two SCF runs.", "band_order_not_read": "Two electronic states cross at the path's highest point."}, "run_times": ["a first look at one charge, with several r²SCAN relaxations side by side, in our DFT code (97 atoms): 836 s on 16 vCPUs (AMD EPYC).", "a stretch of the search, which is many r²SCAN relaxations and elastic bands, in our DFT code, 17 runs (97 to 241 atoms): 243 to 7,118 s each on 16 vCPUs (AMD EPYC).", "r²SCAN single point, in our DFT code, 6 runs (97 atoms): 19 to 48 s each on 16 vCPUs (AMD EPYC).", "r²SCAN single point, at the higher cutoff and on the finer mesh, in our DFT code, 10 runs (241 atoms): 139 to 375 s each on 16 vCPUs (AMD EPYC).", "relaxations in r²SCAN and then in HSE06, in our DFT code, 2 runs (97 atoms): 159 to 354 s each on 16 vCPUs (AMD EPYC).", "elastic bands in r²SCAN and then in HSE06, with their ends' relaxations, in our DFT code, 8 runs (97 atoms): 869 to 3,288 s each on 16 vCPUs (AMD EPYC).", "HSE06 single point, in our DFT code, 2 runs (97 atoms): 100 to 269 s each on 16 vCPUs (AMD EPYC).", "r²SCAN single points that test a closed shell against spin-polarised states, in our DFT code (241 atoms): 866 s on 16 vCPUs (AMD EPYC).", "r²SCAN and HSE06 single points that test a closed shell against spin-polarised states, in our DFT code, 2 runs (97 atoms): 554 to 831 s each on 16 vCPUs (AMD EPYC).", "elastic bands in r²SCAN and then in HSE06, with their ends' relaxations, in our DFT code, 2 runs (97 atoms): 1,682 to 2,070 s each on 32 vCPUs (AMD EPYC)."]}